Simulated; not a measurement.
{"formula": "TbRuB2", "space_group": "Pnma", "property": "Mössbauer parameters", "of": {"nucleus": "99Ru"}, "method": {"name": "r²SCAN", "program": "our DFT code", "known_error": "In our tests its isomer shifts missed 11 measured ones by 0.06 mm/s on average, of a range of 1.9."}, "notes": ["The parameters are for atoms at rest. Velocities are for the γ ray of 89.4 keV. The coupling is eQVzz, for the excited level's tabulated quadrupole moment Q of +231 mb (Stone, IAEA, INDC(NDS)-0833, 2021).", "The isomer shift is against Ru metal, from the density at the nucleus by a straight line that is fitted to the measured shifts of 11 sites. Four of those are complex ions, which we calculated in salts of our own choice. We haven't compared this nucleus's calculated couplings with measured ones. Any hyperfine field from the 4f moments of Tb is left out.", "The remaining notes are on the crystal's structure and ground state.", "Tb is calculated as trivalent, with its 4f electrons held in the core, so their moment and levels are left out. Its PAW file is pslibrary's, regenerated with an added f projector that was set by agreement with VASP."], "values": {"sites": {"Ru": {"isomer_shift_mm_per_s": -0.21, "quadrupole_coupling_mm_per_s": 0.51, "Vzz_1e21_V_per_m2": 6.55, "asymmetry": 0.78, "Vzz_axis": "at 64° to its shortest bond (to B)"}}}, "structure": {"cell": {"a": 5.899, "b": 5.318, "c": 6.364}, "sites": [["Tb", "4c", 0.0092, 0.25, 0.1624], ["Ru", "4c", 0.1827, 0.25, 0.6822], ["B", "8d", 0.1295, 0.5847, 0.4598]], "relaxed_in": "r²SCAN", "starting_structure": "a calculated one from the Materials Project"}, "ground_state": {"method": "r²SCAN", "program": "our DFT code", "energy_above_hull_meV_per_atom": 3, "magnetic_order_without_4f_moments": "none"}, "notes_on_the_results": {"notes": ["By Löwdin's projections, Ru's d orbitals hold 7.14 electrons, and dxy + dx²−y² − (dxz + dyz)/2 − dz² is −0.27, with z along the axis of Vzz. These counts move charge from anions to cations, so they compare only between sites with like neighbours, and to about 0.03 electron. A positive imbalance makes Vzz more positive, but uneven p orbitals, which aren't counted, often outweigh it."]}, "run_times": {"this_property": ["Our DFT code, r²SCAN single point with electric field gradients, 2 runs (16 atoms): 10 s (448 k-points) and 13 s (960 k-points) on 16 vCPUs (AMD EPYC).", "Our DFT code, r²SCAN single point (16 atoms, 448 k-points): 17 s on 16 vCPUs (AMD EPYC).", "Together these used 11 vCPU-minutes."]}}